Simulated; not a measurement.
{"formula": "BaAg4Al6", "space_group": "P-6m2", "property": "relaxed structure and formation energy", "method": {"name": "r²SCAN", "program": "dft", "known_error": "On alloys and other crystals with few anions or none in our tests, it missed measured formation enthalpies by 0.05 eV per atom and volumes by 1.5% on average. Its competing phases and elements may have used one too. Put on one zero, their energies agreed within 0.13 meV per atom in nine of ten, but about one magnetic run in fifty ended in another state."}, "notes": ["A learned potential took the relaxation's first steps, and DFT finished it. No distortion of lower symmetry was looked for, except any that an order of spins or orbitals brings, so the crystal may be unstable against one.", "The hull is built from a list of measured and predicted phases of these elements, in the same method. Most of those were relaxed by a learned potential and then loosely by DFT, which in a few left the potential's cell as it was.", "In our tests the cohesive energies of 22 transition metals missed by 0.4 eV per atom on average, and a compound carries its elements' errors in proportion.", "The states at the Fermi level are averaged over about 0.1 eV.", "A label such as Ag1 counts that element's sites, in the structure's order.", "The formation energy is relative to bcc Ba, fcc Ag and fcc Al.", "Our list of phases has no other structure of this formula, so none was compared."], "values": {"formation_energy_eV_per_atom": -0.161, "energy_above_hull_meV_per_atom": 17, "cohesive_energy_eV_per_atom": 3.35, "band_gap_eV": 0.0, "states_at_fermi_level_per_eV_per_atom": 0.25, "unenhanced_sommerfeld_coefficient_mJ_per_K2_per_mol_of_atoms": 0.59, "density_g_per_cm3": 5.7, "volume_Å3_per_atom": 19.35, "magnetic_order": "none", "dimensions_of_bonding": 3, "is_polar": false, "nearest_neighbours_Å": {"Ag–Al": 2.66, "Ba–Ag": 3.44}, "neighbours": {"Ba": "6 Ag at 3.44 Å and 12 Al (6 at 3.46 and 6 at 3.79 Å)", "Ag1": "9 Al (3 at 2.66 and 6 at 2.73 Å)", "Ag2": "6 Al (2 at 2.68 and 4 at 2.74 Å), 2 Ag at 2.90 Å and 2 Ba at 3.44 Å", "Al1": "5 Ag (1 at 2.66 and 4 at 2.74 Å), 6 Al (2 at 2.90 and 4 at 3.19 Å) and 2 Ba at 3.79 Å", "Al2": "4 Ag (2 at 2.68 and 2 at 2.73 Å), 6 Al (2 at 2.85 and 4 at 3.19 Å) and 2 Ba at 3.46 Å"}, "lowest_mixture_of_other_formulas": [{"formula": "Ba2Ag5Al5", "space_group": "Amm2", "share_of_atoms": 0.545, "formation_energy_eV_per_atom": -0.306, "structure_is_from": "the Materials Project"}, {"formula": "AgAl", "space_group": "Pmmn", "share_of_atoms": 0.273, "formation_energy_eV_per_atom": -0.043, "structure_is_from": "Alexandria"}, {"formula": "Al", "share_of_atoms": 0.182}], "energy_above_that_mixture_meV_per_atom": 17}, "structure": {"cell": {"a": 7.518, "c": 4.348}, "sites": [["Ba", "1a", 0, 0, 0], ["Ag", "1c", "1/3", "2/3", 0], ["Ag", "3k", 0.7951, 0.2049, 0.5], ["Al", "3j", 0.5379, 0.4621, 0], ["Al", "3k", 0.2071, 0.7929, 0.5]], "relaxed_in": "r²SCAN", "before_relaxation": {"source": "a calculated one from the Alexandria database", "space_group": "P-6m2", "cell": {"a": 7.564, "c": 4.411}, "sites": [["Ba", "1a", 0, 0, 0], ["Ag", "1c", "1/3", "2/3", 0], ["Ag", "3k", 0.7958, 0.2042, 0.5], ["Al", "3j", 0.5379, 0.4621, 0], ["Al", "3k", 0.2068, 0.7932, 0.5]]}}, "notes_on_the_results": {"notes": ["The relaxed crystal is itself among the listed phases, one from Alexandria.", "No lower state came from starting with parallel spins."]}, "run_times": {"relaxation_and_ground_state": ["The learned potential PET-MAD, first guess at the structure, which DFT may not use (11 atoms): 12 s on 4 vCPUs (AMD EPYC).", "r²SCAN single point, 5 runs (11 atoms): from 11 s (200 k-points, light settings) to 23 s (588 k-points) on 4 vCPUs (AMD EPYC), summing to 86 s.", "r²SCAN relaxation, 2 runs (11 atoms, 4 steps): 8 s (225 k-points) and 15 s (588 k-points) on 16 vCPUs (AMD EPYC).", "r²SCAN single point with band energies (11 atoms, 243 k-points, bands at 116 k-points): 15 s on 16 vCPUs (AMD EPYC).", "Together these used 17 vCPU-minutes."]}}